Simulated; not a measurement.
{"title": "Selective deposition: binding and first reactions of HfCl₄ [hafnium tetrachloride] on bare RuO₂(110)", "notation": "A star marks what is bound to the surface.", "series": [{"series": "Selective deposition: HfCl₄ [hafnium tetrachloride] on each surface", "what_changes": "the surface"}, {"series": "Selective deposition: each precursor on bare RuO₂(110)", "what_changes": "the precursor"}], "method": {"slab": "The slab was cut from the bulk crystal, with 3 trilayers. The lowest is held at the bulk's places. For this record DFT relaxed all but the 36 held atoms of the slab's 108 (Ru₃₆O₇₂), in a periodic cell of 11.25 by 11.25 Å at 112° (1.18 nm²) that is 27.5 Å high.", "dft": "Plane-wave PAW DFT, with a cutoff of 540 eV (around which the plane waves fade out), a 3×3 mesh of k-points centred on Γ, Gaussian smearing of 0.2 eV and a dipole correction. Each gas is one molecule in a box, at the same cutoff. Structures were converged on r²SCAN+rVV10's own forces, to 0.03 eV/Å unless a doubt says otherwise, by our optimiser, in which a learned potential only chooses the next point. Each energy is then a single point with a search for lower electronic states, magnetic ones included. That search keeps the slab's magnetic order.", "search_for_poses": "Poses of the whole molecule were proposed by the learned potential PET-MAD-S 1.6.0, the learned potential PET-OMat-S 1.0.0 and another learned potential, from 288 starts and by brief heating. DFT relaxed 6 of the lowest. The bound state is the lowest that stayed whole, of those and of the reactions' own starts, and a lower one may exist.", "search_for_reactions": "The sorts of reaction were chosen by rule, from the molecule's groups and the face's sites. Each was searched with the potential PET-MAD (PET-MAD-S 1.6, learned from r²SCAN without spin), with D3(BJ) added, from many docked starts at a few sites of each kind and from the lowest poses, by climbing from half-made bonds and by driving them. DFT followed the likeliest paths of the likeliest sorts, going by their tops and by how firmly their products are held. A product is its own path's, and a lower one may lie at another site. A saddle has a negative curvature in DFT, and was followed down on both sides. No barrier was searched for between the gas, the bound state and a path's own start. A lower path, or another reaction altogether, may exist.", "states": "All of these are r²SCAN+rVV10's, unless a key names another method. An atom's number is its place in the cell, and a bonded neighbour is any atom within about 1.3 times the sum of the covalent radii, which at a saddle can be a mere contact. Energies count from the surface before the step, with any arriving gas far away. An imaginary wavenumber is from DFT's curvature along a direction that the optimiser's model gave, so its size is a lower limit. Atoms' moments are Hirshfeld's. Where a molecule has no bound empty level, its LUMO is a state of its box. The dipole is the whole cell's, and is positive where its positive end is on top. Lists of vibrations hold the other atoms still, and so can give a smaller imaginary one. Positions are those of the molecule and the atoms that hold it, with the vacuum along +z."}, "known_errors": ["This method's transition states missed our check against measurements: r²SCAN+rVV10 put 18 of 19, mostly of small molecules on silicon and metals, lower against the gas than experiments do, and was off by 0.38 eV on average (76% of their mean size, or 3.7 decades in a rate at 250 °C), and rev-vdW-DF2 by 0.30 eV (59%). A second check judged r²SCAN+rVV10's mean errors by pass marks that we fixed beforehand. Its measurements are mostly of small molecules, and its desorptions mostly of weakly bound ones, near 200 K. The 55 free-energy barriers to desorption from metals were 22% off, mostly too high, which passes, but is no better than guessing one value for all (rev-vdW-DF2 was 30% off, mostly too low, and misses). Without Au and Ag r²SCAN+rVV10's error is 32%, which would miss. The 31 on bare oxides and graphite were 18% off, which passes (rev-vdW-DF2 was 29% off, and misses). The 20 prefactors of desorption were 1.5 decades off, mostly too high, which only just passes, but is no better than guessing one value for all. The 16 free-energy barriers to a first reaction on metals were 26% off, mostly too low, which misses (rev-vdW-DF2 was 26% off, mostly too low, and misses). The 14 free-energy barriers to a layer's decomposition on metals were 51% off, mostly too high, which misses, and is no better than guessing one value for all (rev-vdW-DF2 was 50% off, and misses). The worst was four times too high, in a perfect layer that left its fragments no free site, and 3 more layers gave no value. The 10 chances that a precursor reacts at a collision were 4.2 decades off, too high in 8, which misses, and is no better than guessing one value for all (rev-vdW-DF2 was 4.0 decades off, too high in 8, and misses). About half of those references are our estimates from the dose that saturates a face, whereas the calculation is for its best site. The 12 chances that H₂ or CH₄ reacts at a collision with a metal were 1.6 decades off, too high in 12, which passes (rev-vdW-DF2 was 1.0 decades off, too high in 10, and passes). The 43 full layers' densities were 27% off, which misses. On metals the outcome was right for 42 of 43 molecules that react on heating, and 18 of 27 that leave whole, which misses. Another 5 of its slowest cases hadn't ended. No rate was checked for a precursor of Mo, Ru or Hf, on a native oxide, or for any precursor on a layer.", "In r²SCAN+rVV10, 39 bound states moved by 0.02 eV on average (1% of the binding), and by 0.2 eV at most. The tops of 34 fastest reactions moved by 0.11 eV (11% of the barrier): four were lower by 0.1 to 0.5 eV, and three were higher, the worst by 0.8 and 1.2 eV. Once a slower reaction's top fell by 0.5 eV, which made it the fastest. Both searches share their potentials and their rules for sites, so they can miss the same path.", "Outside the rates, energies are electronic ones, extrapolated to no smearing, with no zero-point, thermal or entropy terms and no spin–orbit coupling. They hold for this slab and coverage, and the slab's size wasn't varied for this case.", "The face is one ideal slab, without steps, defects or impurities other than any that its description names, and it carries one such molecule in each cell.", "These are calculated steps on ideal slabs, and no forecast of whether or where a film grows, even where the methods agree. A rule that we built on such steps called 22 of 50 published cases of selective deposition rightly (44%), where always saying “no selectivity” gets 25."], "binding": {"value": {"quantity": "adsorption energy, which is negative where it binds. With its sign turned it's the barrier to desorption, if none lies in the way of adsorption", "eV": {"r²SCAN+rVV10": -3.3, "optB88-vdW": -3.25, "rev-vdW-DF2": -3.07, "RPBE": -1.09}}, "relaxed_poses_above_the_lowest_in_r²SCAN+rVV10_eV": "0.00, 0.00, 0.00, 0.00, 0.26, 0.49. These are the relaxations' own energies, before any search for a lower magnetic state.", "held_by": "2 bonds between its Hf and the face's O and 2 bonds between its Cl and the face's Ru", "shortest_distances_Å": {"its Hf to the face's O": 2.07, "its Cl to the face's Ru": 2.38}, "its_most_stretched_bond": "Hf–Cl, by 19%", "states": {"the surface alone": {"bonded_neighbours_Å": {"O103": "Ru87 1.91, Ru85 1.91", "O105": "Ru87 1.91, Ru90 1.91"}, "bader_charges_e": {"O103": -0.82, "O105": -0.82}, "moments_muB": {"cell": 10.12, "O103": 0.41, "O105": 0.41}, "work_function_eV": 5.67, "cell's_moment_by_method_muB": {"r²SCAN+rVV10": 10.1, "rev-vdW-DF2": 6.4, "optB88-vdW": 6.9, "RPBE": 7.6}, "dipole_e_Å": 0.07}, "the free molecule": {"bonded_neighbours_Å": {"Hf109": "Cl113 2.30, Cl110 2.30, Cl112 2.30, Cl111 2.30"}, "bader_charges_e": {"Hf109": 2.39}, "homo_lumo_gap_eV": {"r²SCAN+rVV10": 5.88}}, "the bound molecule": {"bonded_neighbours_Å": {"O103": "Ru87 2.02, Ru85 2.02, Hf109 2.07", "O105": "Ru87 2.02, Ru90 2.02, Hf109 2.07", "Hf109": "O105 2.07, O103 2.07, Cl111 2.34, Cl110 2.41, Cl113 2.73, Cl112 2.74"}, "bader_charges_e": {"O103": -1.06, "O105": -1.06, "Hf109": 2.52, "sum over the atoms from the gas": 0.2}, "moments_muB": {"cell": 8.63, "O103": 0.14, "O105": 0.13, "Hf109": -0.01}, "work_function_eV": 6.91, "dipole_e_Å": -0.72}}, "vibrations": {"method": "r²SCAN+rVV10, harmonic, with imaginary wavenumbers written as negative", "moving_atoms": "Cl4HfO2", "zero_point_energy_less_the_reactants_eV": 0.03, "wavenumbers_per_cm": [595, 542, 488, 460, 362, 340, 340, 296, 274, 263, 207, 164, 157, 148, 138, 120, 114, 78, 67, 46, 45]}, "positions_Å": "Ru79 7.91 6.12 13.53; Ru81 5.32 7.87 13.53; Ru85 10.96 7.82 13.62; Ru87 8.39 9.61 13.49; Ru90 5.78 11.33 13.62; O103 9.57 8.67 14.83; O105 7.08 10.35 14.83; Hf109 8.01 9.04 16.14; Cl110 9.32 10.97 16.76; Cl111 7.66 8.55 18.40; Cl112 5.44 8.13 15.89; Cl113 8.11 6.32 15.89"}, "notes_on_the_binding": ["In optB88-vdW the atoms' moments differ much from r²SCAN+rVV10's in the surface alone and the bound molecule.", "In rev-vdW-DF2 the atoms' moments differ much from r²SCAN+rVV10's in the surface alone and the bound molecule.", "In RPBE the atoms' moments differ much from r²SCAN+rVV10's in the surface alone and the bound molecule."], "reactions": [{"sort": "scission of its Hf–Cl bond", "equation": "HfCl₄ → HfCl₃* + Cl*", "reacting_bonds": {"where_the_path's_search_began": "with only the ligand brought to a Ru atom bonded to five O", "bonds_to_break": ["Hf109–Cl110"], "pairs_that_the_search_drew_together": ["Cl110–Ru83"]}, "outcome": "One saddle was found on the path.", "values": [{"quantity": "barrier, from the bound molecule to the highest saddle", "eV": {"r²SCAN+rVV10": 0.14, "optB88-vdW": 0.08, "rev-vdW-DF2": 0.09, "RPBE": 0.22}, "agreement": "The slab's 3 methods with dispersion span 0.06 eV, or 43% of r²SCAN+rVV10's value."}, {"quantity": "energy of the highest saddle, from the reactants apart", "eV": {"r²SCAN+rVV10": -3.16, "optB88-vdW": -3.17, "rev-vdW-DF2": -2.98, "RPBE": -0.87}}, {"quantity": "reaction energy with all the products on the surface, from the reactants apart", "eV": {"r²SCAN+rVV10": -4.35, "optB88-vdW": -4.16, "rev-vdW-DF2": -4.0, "RPBE": -1.82}}], "notes": ["In optB88-vdW the atoms' moments differ much from r²SCAN+rVV10's in the surface before the step, the path's start, the saddle and the path's end.", "In rev-vdW-DF2 the atoms' moments differ much from r²SCAN+rVV10's in the surface before the step, the path's start, the saddle and the path's end.", "In RPBE the atoms' moments differ much from r²SCAN+rVV10's in the surface before the step, the path's start, the saddle and the path's end."], "states": [{"state": "the path's start", "is": "a minimum", "energy_eV": -3.3, "lengths_Å": {"Hf109–Cl110": 2.41, "Cl110–Ru83": 3.96}, "bonded_neighbours_Å": {"Ru83": "O71 1.86, O95 1.97, O99 1.97, O94 1.97, O97 1.98", "Hf109": "O105 2.07, O103 2.07, Cl111 2.34, Cl110 2.41, Cl113 2.74, Cl112 2.74", "Cl110": "Hf109 2.41"}, "bader_charges_e": {"Ru83": 1.75, "Hf109": 2.52, "Cl110": -0.64, "sum over the atoms from the gas": 0.21}, "moments_muB": {"cell": 8.61, "Ru83": -0.92, "Hf109": -0.01, "Cl110": 0.02}, "work_function_eV": 6.9, "dipole_e_Å": -0.72, "other_bonds_since_the_reactants": "Ru79–Cl113, Ru81–Cl112, O103–Hf109 and O105–Hf109 formed"}, {"state": "the saddle", "is": "a saddle", "energy_eV": -3.16, "lengths_Å": {"Hf109–Cl110": 2.7, "Cl110–Ru83": 2.99}, "imaginary_wavenumber_per_cm": 82, "bonded_neighbours_Å": {"Ru83": "O71 1.90, O99 1.96, O94 1.98, O97 1.98, O95 1.99", "Hf109": "O105 2.02, O103 2.02, Cl111 2.33, Cl113 2.70, Cl110 2.70, Cl112 2.75", "Cl110": "Hf109 2.70"}, "bader_charges_e": {"Ru83": 1.75, "Hf109": 2.52, "Cl110": -0.64, "sum over the atoms from the gas": 0.18}, "moments_muB": {"cell": 8.69, "Ru83": -0.95, "Hf109": -0.01, "Cl110": 0.01}, "work_function_eV": 6.74, "dipole_e_Å": -0.61, "other_bonds_since_the_reactants": "Ru79–Cl113, Ru81–Cl112, O103–Hf109 and O105–Hf109 formed"}, {"state": "the path's end", "is": "a minimum", "energy_eV": -4.35, "lengths_Å": {"Hf109–Cl110": 4.51, "Cl110–Ru83": 2.27}, "bonded_neighbours_Å": {"Ru83": "O95 1.97, O71 1.98, O99 1.98, O94 1.99, O97 2.00, Cl110 2.27", "Hf109": "O103 2.04, O105 2.05, O93 2.32, Cl111 2.32, Cl113 2.54, Cl112 2.55", "Cl110": "Ru83 2.27"}, "bader_charges_e": {"Ru83": 1.8, "Hf109": 2.52, "Cl110": -0.43, "sum over the atoms from the gas": 0.35}, "moments_muB": {"cell": 8.52, "Ru83": -1.1, "Hf109": 0.0, "Cl110": -0.16}, "work_function_eV": 6.51, "dipole_e_Å": -0.47, "other_bonds_since_the_reactants": "Ru79–Cl113, Ru81–Cl112, O93–Hf109, O103–Hf109 and O105–Hf109 formed"}], "vibrations_at_its_top": {"method": "r²SCAN+rVV10, harmonic, with imaginary wavenumbers written as negative", "moving_atoms": "Cl4HfO2Ru", "zero_point_energy_less_the_reactants_eV": 0.02, "wavenumbers_per_cm": [647, 577, 477, 448, 378, 361, 334, 304, 269, 255, 237, 222, 213, 196, 154, 147, 142, 138, 114, 110, 80, 54, 49, -76]}, "positions_Å": {"the saddle": "O71 4.37 0.88 11.62; Ru79 0.81 -4.34 13.54; Ru81 -1.77 -2.58 13.55; Ru83 4.29 0.86 13.52; O94 3.71 2.74 13.64; O95 6.27 1.00 13.68; O97 4.93 -1.02 13.61; O99 2.34 0.74 13.38; O103 2.50 -1.82 14.73; O105 0.07 -0.05 14.82; Hf109 1.03 -1.34 16.04; Cl110 2.94 0.58 16.17; Cl111 0.91 -1.23 18.36; Cl112 -1.56 -2.25 15.92; Cl113 1.06 -4.04 15.94", "the path's end": "O71 4.34 0.87 11.62; Ru79 0.81 -4.38 13.51; Ru81 -1.80 -2.61 13.51; Ru83 4.34 0.87 13.60; O93 0.20 -2.46 13.64; O94 3.72 2.77 13.58; O95 6.31 1.00 13.59; O97 4.93 -1.04 13.59; O99 2.36 0.76 13.54; O103 2.44 -1.82 14.84; O105 -0.02 -0.14 14.87; Hf109 0.65 -1.82 15.83; Cl110 4.29 0.86 15.86; Cl111 1.12 -1.13 17.99; Cl112 -1.80 -2.48 15.95; Cl113 0.94 -4.34 15.96"}}], "rates": {"about": "Rates are by transition-state theory, from each named method's energies on r²SCAN+rVV10's structures, with a value for each temperature. The spread is the range of the methods' logarithms. rev-vdW-DF2 and optB88-vdW are close kin, so their agreement shows little. Gases are ideal, with their translation, rigid rotation, symmetry number and spin. Calculated vibrations are r²SCAN+rVV10's harmonic ones, of the whole molecule and of the surface's light atoms that it engages. A small imaginary one counts as real, and any under 50 cm⁻¹ is raised to that. Every site is taken to cover 0.2 nm², to match the calculated one, to ignore its neighbours and to trap each molecule that strikes it while it's empty. Desorption follows from that by detailed balance. “At once” marks a constant over kT/h, about 10¹³ s⁻¹, where this theory fails and no spread is given. A reaction's rate is how fast an unreacted site is converted for good, if that were its only reaction. A product can fall back until its by-product leaves, or until a further step uses it up, which is assumed to take a second. Only the time that a site spends unreacted is counted, so a rate can exceed that step's. The rate includes the wait for a molecule, so it can't exceed the collisions, and methods that all reach that limit may still differ on the barrier. Tunnelling, other conformers and a weakly bound molecule's free gliding are left out, so the spread isn't the whole error. These are single steps on an ideal face, and not rates of growth.", "celsius": [150, 250, 350, 450], "gas_pressure_Pa": 10, "log10_collisions_with_a_site_per_second": [4.2, 4.1, 4.1, 4.0], "the_whole_molecule": {"vibrations": "calculated", "entropy_of_adsorption_J_per_mol_K_at_250_C_and_1_bar": -189, "desorption": {"log10_prefactor_per_second_at_250_C": 17.8, "arrhenius_activation_energy_eV_at_250_C": {"r²SCAN+rVV10": 3.19, "rev-vdW-DF2": 2.96, "optB88-vdW": 3.13}, "log10_rate_constant_per_second": {"r²SCAN+rVV10": [-20.2, -12.9, -8.0, -4.5], "rev-vdW-DF2": [-17.5, -10.7, -6.2, -2.9], "optB88-vdW": [-19.6, -12.4, -7.6, -4.1], "spread": [2.7, 2.2, 1.8, 1.6]}}, "log10_share_of_sites_taken_if_it_did_not_react": {"r²SCAN+rVV10": [0.0, 0.0, 0.0, 0.0], "rev-vdW-DF2": [0.0, 0.0, 0.0, 0.0], "optB88-vdW": [0.0, 0.0, 0.0, 0.0], "spread": [0.0, 0.0, 0.0, 0.0]}}, "reactions": [{"equation": "HfCl₄ → HfCl₃* + Cl*", "vibrations": "calculated", "over_its_transition_state_from_the_bound_molecule": {"log10_prefactor_per_second_at_250_C": 12.6, "arrhenius_activation_energy_eV_at_250_C": {"r²SCAN+rVV10": 0.14, "rev-vdW-DF2": 0.09, "optB88-vdW": 0.08}, "log10_rate_constant_per_second": {"r²SCAN+rVV10": [10.9, 11.3, 11.5, 11.6], "rev-vdW-DF2": [11.5, 11.7, 11.9, 12.0], "optB88-vdW": [11.7, 11.9, 12.0, 12.1], "spread": [0.8, 0.6, 0.5, 0.5]}}, "log10_reverse_rate_constant_per_second": {"r²SCAN+rVV10": [-1.2, 1.5, 3.4, 4.7], "rev-vdW-DF2": [0.9, 3.2, 4.7, 5.9], "optB88-vdW": [1.2, 3.4, 5.0, 6.1], "spread": [2.4, 1.9, 1.6, 1.4]}, "log10_chance_that_a_colliding_molecule_reacts_before_it_leaves": {"r²SCAN+rVV10": [0.0, 0.0, 0.0, 0.0], "rev-vdW-DF2": [0.0, 0.0, 0.0, 0.0], "optB88-vdW": [0.0, 0.0, 0.0, 0.0], "spread": [0.0, 0.0, 0.0, 0.0]}, "log10_rate_per_site_per_second": {"r²SCAN+rVV10": [4.2, 4.1, 4.1, 4.0], "rev-vdW-DF2": [4.2, 4.1, 4.1, 4.0], "optB88-vdW": [4.2, 4.1, 4.1, 4.0], "spread": [0.0, 0.0, 0.0, 0.0]}}]}, "notes_on_the_results": {"doubts": ["This slab's lowest state is magnetic in r²SCAN+rVV10, and more weakly so in RPBE, which wasn't checked against a measurement."]}, "run_times": ["placing of the adsorbate's starts, by geometry alone: 2 s on 4 vCPUs (AMD EPYC).", "relaxations with a learned potential, and not DFT, 2 runs (113 atoms): 3 to 24 s each on one shared H100.", "anneals by molecular dynamics, and relaxations with a learned potential, and not DFT, 2 runs (113 atoms): 41 to 67 s each on one shared H100.", "search for poses with the learned potential PET-MAD-S 1.6.0 and D3 (113 atoms): 1,141 s on 16 vCPUs (AMD EPYC).", "search for poses with the learned potential PET-OMat-S 1.0.0 and D3 (113 atoms): 856 s on 16 vCPUs (AMD EPYC).", "r²SCAN+rVV10 relaxation, with the learned potential PET-MAD choosing the steps, 7 runs (108 to 113 atoms): 501 to 1,234 s each on 32 vCPUs (AMD EPYC, Intel Xeon).", "r²SCAN+rVV10 single point, with a search for lower electronic states, 5 runs (108 to 113 atoms): 351 to 1,114 s each on 32 vCPUs (AMD EPYC, Intel Xeon).", "r²SCAN+rVV10 relaxation of a molecule in the DFT code, with the learned potential PET-MAD choosing the steps (5 atoms): 19 s on 8 vCPUs (AMD EPYC).", "r²SCAN+rVV10 single point of a molecule in the DFT code, with a search for lower electronic states (5 atoms): 35 s on 8 vCPUs (AMD EPYC).", "search for the step's paths with the learned potential PET-MAD and D3(BJ) (113 atoms): 3,412 s on 16 vCPUs (AMD EPYC).", "r²SCAN+rVV10 search for saddles and their ends in the DFT code, with the learned potential PET-MAD choosing the steps (113 atoms): 4,658 s on 32 vCPUs (AMD EPYC).", "rev-vdW-DF2 single point of a molecule in the DFT code, with a search for lower electronic states (5 atoms): 25 s on 8 vCPUs (AMD EPYC).", "optB88-vdW single point of a molecule in the DFT code, with a search for lower electronic states (5 atoms): 25 s on 8 vCPUs (AMD EPYC).", "RPBE single point of a molecule in the DFT code, with a search for lower electronic states (5 atoms): 13 s on 8 vCPUs (AMD EPYC).", "rev-vdW-DF2 single point, with a search for lower electronic states, 2 runs (108 to 113 atoms): 209 to 372 s each on 32 vCPUs (AMD EPYC).", "optB88-vdW single point, with a search for lower electronic states, 2 runs (108 to 113 atoms): 255 to 260 s each on 32 vCPUs (AMD EPYC).", "RPBE single point, with a search for lower electronic states, 2 runs (108 to 113 atoms): 201 to 355 s each on 32 vCPUs (AMD EPYC, Intel Xeon).", "rev-vdW-DF2 single points on 3 structures in the DFT code, with a search for lower electronic states (113 atoms): 2,035 s on 32 vCPUs (AMD EPYC).", "optB88-vdW single points on 3 structures in the DFT code, with a search for lower electronic states (113 atoms): 6,593 s on 32 vCPUs (Intel Xeon).", "RPBE single points on 3 structures in the DFT code, with a search for lower electronic states (113 atoms): 2,683 s on 32 vCPUs (Intel Xeon).", "r²SCAN+rVV10 force constants by finite differences in the DFT code, 6 runs (108 to 113 atoms): 1,051 to 4,655 s each on 32 vCPUs (AMD EPYC, Intel Xeon).", "r²SCAN+rVV10 force constants by finite differences in the DFT code (5 atoms): 127 s on 8 vCPUs (AMD EPYC)."]}